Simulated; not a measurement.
{"formula": "MnAlF5", "space_group": "Cmcm", "property": "altermagnetism and spin splitting", "method": {"name": "r²SCAN+U (U = 1.7 eV on Mn)", "program": "dft", "known_error": "Its classing of a given order agreed with a second analysis for all 137 antiferromagnets in our tests, so it is as sure as the calculated order and structure."}, "notes": ["The remaining notes are on the crystal's structure and ground state.", "In our tests on five chlorides and bromides, the gap in r²SCAN with a U was up to 1.5 eV too narrow. We have tested no fluoride, whose gap may be several eV too narrow.", "r²SCAN+U can choose the wrong magnetic order, or give one to a crystal that really has none."], "structure": {"cell": {"a": 3.59, "b": 9.897, "c": 9.518}, "sites": [["Mn", "4a", 0, 0, 0], ["Al", "4c", 0, 0.2953, 0.25], ["F", "4c", 0, 0.8079, 0.25], ["F", "8f", 0, 0.1713, 0.1165], ["F", "8f", 0, 0.428, 0.1154]], "relaxed_in": "r²SCAN+U (U = 1.7 eV on Mn)", "starting_structure": "a measured one from the Crystallography Open Database"}, "values": {"is_altermagnet": false, "largest_spin_moment_within_a_sphere_μB": 4.19, "best_other_order_less_best_altermagnet_meV_per_magnetic_atom": -1.2}, "measured": ["Measured on MnAlF5 (phase not stated): ordered moment 4.05 μB (for Mn, 1.2 K)."], "ground_state": {"method": "r²SCAN+U", "program": "dft", "energy_above_hull_meV_per_atom": 12, "magnetic_order": "antiferromagnetic"}, "notes_on_the_results": {"notes": ["In the calculated order, spins are opposed in all of the Mn–Mn pairs at 3.59 Å and in all at 4.76 Å. The real crystal's pattern can be another.", "It isn't an altermagnet, since a translation takes one spin's atoms to the other's, which makes the two spins' bands the same at every k-point. Of the orders that were searched, the best altermagnet lies 1.2 meV per Mn higher. That compares the best order of each sort on the structure and k-points of the search's rougher runs, and so leaves out what each gains by relaxing."]}}